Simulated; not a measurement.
{"formula": "GeBi2Po4", "space_group": "R-3m", "property": "Bader charges", "method": {"name": "r²SCAN+rVV10, with Bader's analysis of the density", "program": "our DFT code", "known_error": "In our tests on over 100 crystals, our DFT code's and VASP's mean charges of an element differed by 0.01 e in the median, and by about 0.3 e at most, in perchlorates, where our DFT code's match a calculation with all the electrons."}, "notes": ["Sites are numbered by element in the order of the structure's list, and are given only where an element's atoms differ by 0.05 e or more.", "A Bader charge is not an oxidation state: in a salt it's usually smaller, and in an alloy it also counts how the atoms share the space.", "Our own script averages the atoms' charges, and gives any maximum of the density on a bond between two like atoms of a non-metal or metalloid to those atoms.", "The values leave out spin–orbit coupling.", "The remaining notes are on the crystal's structure and ground state.", "Nearly all the compounds of Po from which the hull is built are copies of like elements' compounds, so a missing competing phase is likelier than usual.", "Without spin–orbit coupling, the gap in r²SCAN+rVV10 of a compound of Pb, Bi or Po can be far wider than the real one, as it is in PbTe and Bi₂Te₃.", "With spin–orbit coupling a gap in r²SCAN+rVV10 is usually too narrow, so it needn't be nearer the real one than the gap without."], "values": {"mean_charges_e": {"Ge": 0.27, "Bi": 0.5, "Po": -0.32}, "charges_of_unlike_sites_e": {"Po1": -0.27, "Po2": -0.36}, "mean_basin_volumes_Å3": {"Ge": 22.4, "Bi": 29.8, "Po": 39.2}}, "structure": {"cell": {"a": 4.44, "c": 42.002}, "sites": [["Ge", "3a", 0, 0, 0], ["Bi", "6c", 0, 0, 0.4241], ["Po", "6c", 0, 0, 0.1341], ["Po", "6c", 0, 0, 0.2931]], "relaxed_in": "r²SCAN+rVV10", "starting_structure": "a guess, made by putting other elements into another crystal's structure, with its cell estimated from like compounds, by learned potentials and a fit to DFT's volumes"}, "ground_state": {"method": "r²SCAN+rVV10", "program": "our DFT code", "energy_above_hull_meV_per_atom": 32, "magnetic_order": "none"}, "notes_on_the_results": {"notes": ["The remaining notes are on the crystal's structure and ground state.", "Spin–orbit coupling takes the ground state's density of states at the Fermi level from 0.00 to 0.14 per eV per atom."]}, "run_times": {"this_property": ["Our DFT code, r²SCAN+rVV10 single point with Bader charges (7 atoms, 169 k-points): 39 s on 4 vCPUs (Intel Xeon)."]}}